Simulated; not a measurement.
{"formula": "Ba2B5O9Cl", "space_group": "Pnn2", "property": "effective masses", "method": {"name": "r²SCAN without spin–orbit coupling or phonons, as the bare bands' conductivity masses, averaged over each edge's carriers at 300 K", "program": "The DFT code and BoltzTraP2 26.3.1", "known_error": "We have no test on bands as narrow as its holes', whose masses depend strongly on the functional, and whose real carriers often hop as small polarons, while in our tests the electrons' masses of 12 semiconductors were 8% off HSE06's."}, "notes": ["A carrier's mass is the harmonic mean over directions.", "The distance to the next band is the least at one k-point, among the states within 0.1 eV of the edge.", "A density-of-states mass gives the effective density of states at 300 K, and can lie under the conductivity mass where a band isn't parabolic.", "Coordinates of k are in the reciprocal axes of the conventional cell.", "The remaining notes are on the crystal's structure and ground state.", "The gap in r²SCAN is typically 20 to 30% too narrow, by our tests."], "caution": "Some of these results are doubtful; see the notes after them.", "structure": {"cell": {"a": 11.67, "b": 11.603, "c": 6.686}, "sites": [["Ba", "4c", 0.0198, 0.2307, 0], ["Ba", "4c", 0.2445, 0.5436, 0.1541], ["B", "4c", 0.0436, 0.7264, 0.4682], ["B", "4c", 0.1807, 0.2986, 0.5033], ["B", "4c", 0.2134, 0.7149, 0.6836], ["B", "4c", 0.2289, 0.8136, 0.349], ["B", "4c", 0.249, 0.9894, 0.1342], ["O", "4c", 0.0685, 0.2732, 0.4126], ["O", "4c", 0.0859, 0.7074, 0.6547], ["O", "4c", 0.1205, 0.7488, 0.314], ["O", "4c", 0.1826, 0.2667, 0.7165], ["O", "4c", 0.2029, 0.4245, 0.4849], ["O", "4c", 0.2092, 0.9378, 0.3045], ["O", "4c", 0.2308, 0.7314, 0.8964], ["O", "4c", 0.2327, 0.1052, 0.1015], ["O", "4c", 0.2389, 0.3074, 0.06], ["Cl", "2a", 0, 0, 0.77], ["Cl", "2b", 0, 0.5, 0.0053]], "relaxed_in": "r²SCAN", "starting_structure": "a measured one from the Crystallography Open Database"}, "values": {"electron_mass_mₑ": 0.78, "electron_masses_by_direction_mₑ": {"along b": 0.7, "along c": 0.8, "along a": 0.85}, "electron_density_of_states_mass_mₑ": 0.75, "effective_density_of_conduction_states_at_300_K_per_cm3": 1.6e+19, "conduction_bottom_at": "Γ", "distance_to_the_next_conduction_band_eV": 0.26, "hole_mass_mₑ": 20, "hole_masses_by_direction_mₑ": {"along b": 15, "along a": 17, "along c": 42}, "hole_density_of_states_mass_mₑ": 17, "effective_density_of_valence_states_at_300_K_per_cm3": 1.8e+21, "valence_top_at": "zone-boundary point k = (0.5, 0.5, 0.5)", "distance_to_the_next_valence_band_eV": 0.0}, "ground_state": {"method": "r²SCAN", "program": "dft", "energy_above_hull_meV_per_atom": 0, "magnetic_order": "none"}, "notes_on_the_results": {"notes": ["HSE06 puts the valence top at zone-boundary point k = (0, 0.5, 0), so the holes' masses may differ from these."]}, "run_times": {"this_property": ["r²SCAN single point with band energies, 7 runs (68 atoms, 12 k-points): from 15 s (bands at 1 k-point) to 7.6 min (bands at 320 k-points) on 16 vCPUs (AMD EPYC), summing to 21 min.", "BoltzTraP2, band interpolation and Boltzmann transport (68 atoms, 13 bands, 316 irreducible k-points): 5 s on 4 vCPUs (AMD EPYC).", "Together these used 5.6 vCPU-hours."]}}